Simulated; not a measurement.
{"formula": "RbCaSbBr6", "space_group": "P312", "property": "effective masses", "method": {"name": "r²SCAN+rVV10 without spin–orbit coupling or phonons, as the bare bands' conductivity masses, averaged over each edge's carriers at 300 K", "program": "The DFT code and BoltzTraP2 26.3.1", "known_error": "We have no test on bands as narrow as its holes', whose masses depend strongly on the functional, and whose real carriers often hop as small polarons, while in our tests the electrons' masses of 12 semiconductors were 8% off HSE06's."}, "notes": ["A carrier's mass is the harmonic mean over directions.", "The distance to the next band is the least at one k-point, among the states within 0.1 eV of the edge.", "Spin–orbit coupling on its heavy atoms can change the masses markedly.", "Coordinates of k are in the reciprocal axes of the conventional cell.", "The remaining notes are on the crystal's structure and ground state.", "The gap of a halide in r²SCAN+rVV10 is typically 25 to 35% too narrow, by our tests.", "With spin–orbit coupling a gap in r²SCAN+rVV10 is usually too narrow, so it needn't be nearer the real one than the gap without."], "values": {"electron_mass_mₑ": 1.1, "electron_masses_by_direction_mₑ": {"in the ab plane": 1.3, "along c": 0.85}, "electron_density_of_states_mass_mₑ": 1.7, "effective_density_of_conduction_states_at_300_K_per_cm3": 5.4e+19, "conduction_bottom_at": "near k = (0.33, 0.33, 0.24)", "distance_to_the_next_conduction_band_eV": 0.3, "hole_mass_mₑ": 8.3, "hole_masses_by_direction_mₑ": {"in the ab plane": 9.8, "along c": 6.4}, "hole_density_of_states_mass_mₑ": 9.1, "effective_density_of_valence_states_at_300_K_per_cm3": 6.9e+20, "valence_top_at": "near k = (0.33, 0.33, 0.24)", "distance_to_the_next_valence_band_eV": 0.79}, "structure": {"cell": {"a": 7.388, "c": 7.132}, "sites": [["Rb", "1a", 0, 0, 0], ["Ca", "1d", "1/3", "2/3", 0.5], ["Sb", "1f", "2/3", "1/3", 0.5], ["Br", "6l", 0.3784, 0.007, 0.731]], "relaxed_in": "r²SCAN+rVV10", "starting_structure": "a calculated one from the Alexandria database"}, "ground_state": {"method": "r²SCAN+rVV10", "program": "dft", "energy_above_hull_meV_per_atom": 32, "magnetic_order": "none"}, "run_times": {"this_property": ["r²SCAN+rVV10 single point with band energies, 2 runs (9 atoms, 36 k-points): 11 s (bands at 2 k-points) and 29 s (bands at 33 k-points) on 4 vCPUs (Intel Xeon).", "r²SCAN+rVV10 single point with band energies, 4 runs (9 atoms, 36 k-points): from 7 s (bands at 172 k-points) to 19 s (bands at 320 k-points) on 16 vCPUs (AMD EPYC), summing to 50 s.", "BoltzTraP2, band interpolation and Boltzmann transport (9 atoms, 4 bands, 304 irreducible k-points): 3 s on 4 vCPUs (AMD EPYC).", "Together these used 16 vCPU-minutes."]}}